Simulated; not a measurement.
{"material": "amorphous Sn₆₅Zn₃₅ oxide", "family": "amorphous oxide semiconductors", "design": {"base": "Sn", "second": "Zn", "second_percent": 35, "third": null, "third_percent": 0, "fourth": null, "fourth_percent": 0}, "nominal_atomic_percent": {"O": 62.26, "Sn": 24.53, "Zn": 13.21}, "method": "The learned potential PET-MAD-S 1.6 cooled 6 melts of about 98 atoms (starting temperature 3200 to 4000 K) at 72 to 210 K/ps, with its pressure corrected to DFT's, to 45% of their starting temperature, and then to 300 K in a few ps. r²SCAN+rVV10 then relaxed each glass's atoms and volume at 0 K. Springs kept the hot anions from pairing. So fast a quench leaves more disorder than a real glass has, and the composition may really crystallise or unmix. VASP then calculated the cells in r²SCAN+rVV10 at one k-point, without spin. A cell counts as relaxed if no force is over 0.15 eV/Å. A learned potential proposes how the ions follow a strain or a field, and directions in which it slides are pinned. That can leave one cell's modulus a fifth too high. The moduli are Voigt's averages, an upper bound. Neighbours are counted within 1.32 times the cation's usual distance to its three nearest anions, and their means are over the cations. The mean bond length averages each kind of bond's median. The formation energy is from the elements' crystals and molecules, whose runs had their own cutoff and k-meshes, with no correction. The electrons' responses are plain r²SCAN's. ε∞ is from our DFT code, by perturbation theory on a 3×3×3 mesh, with the cells as VASP had relaxed them. The ions' part of κ is VASP's, with Born charges from a finite field at one k-point. The spectrum is VASP's, of independent electrons on a 3×3×3 mesh, with the empty bands raised by HSE06's shift. Tauc's line is fitted where α is 30,000 to 200,000 per cm, and no gap is given where it ends well below the cells' lowest transitions. The index is at 633 nm, from our DFT code's ε∞, with that spectrum's dispersion.", "check_against_measurements": {"summary": "Against measurements on dense films and bulk glasses of oxides and oxynitrides, this method's mean error, and its root-mean-square error in a change, were: density 1% low and 5% (45 cases); Young's modulus 18% low and 21% (29 cases); index 1% high and 3% (34 cases); dielectric constant κ 3% low and 37% (76 cases); Tauc gap 13% low and 23% (31 cases, and 1 with no value). Over amorphous materials of all sorts, they were 1% high and 2% for 50 bond lengths, and 1% high and 13% for 53 coordination numbers. No formation energy or thermal conductivity was compared. Those cases had ε∞ from VASP's finite field at one k-point, so the index and κ with our DFT code's ε∞ haven't been compared with measurements.", "properties": {"density": {"bar": "met", "least_change_taken_as_resolved": "12%"}, "Young's modulus": {"bar": "missed, with an error in a change of 21% (23% among films), against a bar of 11% and 64% for predicting no change", "least_change_taken_as_resolved": "26%"}, "refractive index": {"bar": "missed, with an error in a change of 4.1% among films, against a bar of 3.5% and 19% for predicting no change", "least_change_taken_as_resolved": "7%"}, "dielectric constant κ": {"bar": "missed, with an error in a change of 37% (45% among films), against a bar of 15% and 90% for predicting no change", "least_change_taken_as_resolved": "57%"}, "mean bond length": {"bar": "missed, with an error in a change of 2.7% among films, against a bar of 2% and 22% for predicting no change", "least_change_taken_as_resolved": "4%"}, "mean coordination number": {"bar": "missed, with an error in a change of 13% (15% among films), against a bar of 10% and 69% for predicting no change", "least_change_taken_as_resolved": "17%"}}}, "density_g_per_cm3": {"mean": 6.379, "standard_error": 0.035, "cells": 6}, "youngs_modulus_gpa": {"mean": 118.647, "standard_error": 3.898, "cells": 6}, "refractive_index": {"mean": 2.148, "standard_error": 0.016, "cells": 4}, "static_dielectric_constant": {"mean": 14.633, "standard_error": 0.635, "cells": 4}, "tauc_gap_ev": {"mean": 2.135, "standard_error": 0.063, "cells": 4}, "mean_coordination": {"mean": 5.408, "standard_error": 0.044, "cells": 6}, "mean_bond_length_angstrom": {"mean": 2.048, "standard_error": 0.004, "cells": 6}, "formation_energy_ev_per_atom": {"mean": -1.706, "standard_error": 0.006, "cells": 6}, "reuss_lower_bound_on_youngs_modulus_gpa": 105.83, "neighbours": {"O": {"Sn": {"number": 2.288, "median_distance_angstrom": 2.061}, "Zn": {"number": 0.989, "median_distance_angstrom": 2.016}}, "Sn": {"O": {"number": 5.807, "median_distance_angstrom": 2.061}}, "Zn": {"O": {"number": 4.667, "median_distance_angstrom": 2.016}}}, "spectrum": {"note": "Near and below the gap it includes the defect states that so fast a quench leaves.", "photon_energy_ev": [1.1, 1.6, 2.1, 2.6, 3.1, 3.6, 4.1, 4.6, 5.1], "epsilon_2": [0.0, 0.0, 0.045, 0.158, 0.383, 0.758, 0.993, 1.237, 1.442]}, "notes_on_the_results": {"remarks": ["1 of the 6 melts showed Bragg peaks at first, and ended amorphous only when cooled again, faster.", "HSE06's highest filled and lowest empty levels at Γ, which may be a defect's, lie 1.99, 2.04, 2.03, 2.18 eV apart in the cells. It puts the six levels on each side of the gap 1.17 eV further apart, on average, than r²SCAN does.", "Tauc's line is fitted to the cells' mean r²SCAN spectrum of independent electrons, raised by that much, where α is 30,000 to 200,000 cm⁻¹. α first reaches 10,000 cm⁻¹ at 2.65 eV and 100,000 cm⁻¹ at 4.25 eV.", "The cells' own indices are 2.169, 2.181, 2.117, 2.126, and those cells' mean density is 6.410 g/cm³."]}, "run_times": ["r²SCAN response to a field in our DFT code, 4 runs (98 to 101 atoms): 26 to 29 s each on one H100."]}